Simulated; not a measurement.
{"material": "amorphous In₅₅Ga₂₁Sn₁₄W₁₀ oxide", "nominal_atomic_percent": {"Ga": 7.72, "In": 20.22, "O": 63.24, "Sn": 5.15, "W": 3.68}, "how_its_cells_were_made": "The learned potential PET-MAD-S 1.6 cooled 6 melts of about 100 atoms (starting temperature 3100 to 3500 K) at 70 to 200 K/ps, with its pressure corrected to DFT's, to 45% of their starting temperature, and then to 300 K in a few ps. VASP, in r²SCAN+rVV10 without spin, then relaxed each glass's atoms and volume at 0 K. Springs kept the hot anions from pairing. So fast a quench leaves more disorder than a real glass has, and the composition may really crystallise or unmix.", "cell": "Number 6 of 6. One cell's values scatter about the glass's.", "atoms_in_the_cell": {"Ga": 8, "In": 20, "O": 64, "Sn": 5, "W": 4}, "structure": {"method": "A learned potential's quench, last relaxed in r²SCAN+rVV10 by our DFT code.", "cubic_cell_side_angstrom": 10.863, "positions_angstrom": {"Ga": [[7.78, 7.43, 4.65], [0.19, 3.83, 1.69], [3.36, 0.29, 5.67], [8.83, 6.34, 1.64], [5.92, 1.82, 1.46], [7.02, 0.64, 9.47], [7.27, 8.21, 9.61], [9.76, 0.89, 10.68]], "In": [[6.54, 4.48, 2.91], [9.37, 4.77, 4.94], [8.16, 9.65, 1.61], [0.7, 0.52, 3.04], [5.91, 9.58, 6.9], [8.33, 3.8, 10.57], [0.3, 8.32, 5.8], [5.73, 7.43, 1.95], [4.05, 1.68, 8.26], [5.44, 5.4, 10.45], [3.24, 2.59, 2.94], [4.73, 6.71, 5.49], [8.8, 10.49, 5.5], [8.54, 1.97, 3.09], [3.74, 10.85, 0.42], [3.23, 5.25, 7.81], [1.55, 2.65, 5.96], [5.62, 10.26, 3.49], [0.33, 8.98, 0.64], [9.34, 2.75, 7.66]], "O": [[6.34, 8.02, 5.66], [9.82, 3.62, 3.16], [4.42, 0.91, 2.31], [7.1, 9.73, 8.56], [1.89, 7.77, 1.41], [4.49, 1.86, 5.91], [2.97, 1.77, 10.09], [3.5, 4.81, 9.78], [10.67, 10.31, 9.77], [0.7, 4.78, 8.9], [1.07, 9.32, 4.05], [7.57, 3.6, 6.78], [9.73, 5.04, 0.69], [3.03, 7.03, 3.77], [2.66, 6.18, 6.09], [2.0, 10.35, 1.6], [3.86, 9.73, 4.59], [0.53, 7.03, 10.31], [4.47, 9.12, 2.04], [2.18, 10.22, 9.31], [8.38, 1.22, 6.65], [4.35, 8.03, 7.24], [10.37, 10.09, 7.0], [2.55, 4.04, 4.56], [7.5, 2.92, 1.44], [8.54, 1.98, 9.46], [7.09, 0.52, 2.46], [6.59, 10.86, 5.31], [10.76, 7.01, 7.49], [8.95, 7.36, 9.48], [1.91, 0.74, 6.88], [8.13, 6.06, 6.08], [0.3, 1.67, 8.47], [9.01, 4.85, 8.65], [8.17, 10.79, 10.74], [10.57, 3.52, 6.15], [4.33, 9.29, 9.88], [10.65, 2.56, 0.07], [9.21, 8.56, 5.09], [0.26, 6.26, 5.0], [9.84, 0.79, 4.16], [9.53, 8.02, 1.5], [4.08, 10.49, 7.42], [5.62, 6.15, 3.7], [2.27, 1.3, 4.44], [7.03, 5.74, 1.18], [7.09, 8.64, 3.19], [4.24, 6.4, 0.89], [6.07, 1.43, 8.04], [8.42, 6.04, 3.46], [6.81, 8.45, 0.46], [1.64, 4.38, 0.54], [5.16, 5.18, 6.89], [6.33, 6.76, 8.93], [2.74, 7.19, 9.14], [2.58, 3.21, 7.77], [7.05, 2.91, 4.27], [10.14, 10.79, 1.51], [5.57, 1.0, 10.68], [6.58, 4.1, 9.42], [1.32, 2.4, 2.27], [1.7, 9.06, 7.33], [4.93, 3.43, 2.03], [1.1, 5.33, 2.75]], "Sn": [[2.69, 8.91, 2.94], [7.05, 5.29, 7.68], [1.52, 3.13, 9.79], [6.54, 2.0, 6.09], [2.38, 6.22, 0.16]], "W": [[0.75, 10.72, 8.16], [1.86, 5.73, 4.29], [10.32, 6.26, 9.0], [3.29, 8.8, 8.49]]}}, "density": {"method": "The volume that VASP's r²SCAN+rVV10 gave after the learned potential's quench.", "known_error": "It was 4% from the measured density (root mean square) in 45 oxide glasses and dense films.", "g_per_cm3": 6.75}, "thermal_conductivity": {"method": "Calculated by the harmonic theory of Allen and Feldman, in r²SCAN+rVV10 without spin, by our plane-wave PAW DFT code. That relaxed the cell's atoms again at its volume, to 0.003 eV/Å, and found its force constants by perturbation theory, at 500 eV and Γ. They were interpolated to 4×4×4 wavevectors, with the long-ranged forces of the Born charges. A mode's diffusivity sums its couplings to the others by the heat flux, and we gave that sum's delta function a Gaussian's standard deviation of 1 meV, which is four spacings of the lower half of the modes. The modes have Bose–Einstein statistics, and the structure is frozen at every temperature. Anharmonicity, the long free paths of sound waves, any electrons' heat and a film's interfaces are left out.", "known_error": "It usually reads low, and it failed its check on films. For about 55 bulk oxide glasses at room temperature, it gave a median 0.8 of the measured value, and 0.65 to 1.1 for eight in ten. About a quarter of those were measured as diffusivities, which we multiplied by our own heat capacities. For 19 oxide and nitride films the median was 0.8 too, but that range was 0.5 to 1.6, and it predicted the changes between one laboratory's films no better than assuming none. In–Zn and In–Ga–Zn oxides read 0.45 to 0.75, and no oxide of Hf or Zr could be checked. Other temperatures are nearly unchecked, and the cold values can be much lower still, as Si₃N₄'s was at 100 K.", "at_300_k_w_per_m_k": 0.797, "along_x_y_and_z_at_300_k_w_per_m_k": [0.822, 0.797, 0.773], "by_temperature_w_per_m_k": {"100 K": 0.441, "150 K": 0.584, "200 K": 0.682, "250 K": 0.75, "300 K": 0.797, "400 K": 0.855, "500 K": 0.887, "600 K": 0.906}}, "dielectric_response": {"method": "Perturbation theory in r²SCAN+rVV10 by our DFT code, on a shifted 2×2×2 mesh, with the ions' part from the harmonic modes at Γ. One soft mode can dominate that part in a cell.", "known_error": "These weren't themselves checked against measurements. In 356 oxide cells both constants were a median 2% above those of a method in VASP, whose static constant erred by about 25% against measured oxides. That one was 1.6 to 1.8 times too high for five of nine films with much La or Zr, and only 0.4 to 0.6 of the four highest measured constants, those of Nb₂O₅, SrTa₂O₆, LaLuO₃ and a bismuth borate.", "electronic_dielectric_constant": 4.37, "static_dielectric_constant": 15.5, "mean_born_charges_e": {"Ga": 3.2, "In": 3.36, "O": -2.15, "Sn": 4.29, "W": 5.88}}, "notes_on_the_results": {"remarks": ["1 of the 6 melts showed Bragg peaks at first, and ended amorphous only when cooled again, faster."]}, "run_times": ["r²SCAN+rVV10 relaxation, perturbation theory with a field and Allen–Feldman sums in our DFT code (101 atoms): 712 s on 16 vCPUs (AMD EPYC)."]}